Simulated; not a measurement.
{"material": "amorphous Si₇₈B₁₂Al₁₀ oxynitride with 16% N", "family": "silicate glasses and oxynitrides", "design": {"base": "Si", "second": "B", "second_percent": 12, "third": "Al", "third_percent": 10, "fourth": null, "fourth_percent": 0, "nitrogen": 16}, "nominal_atomic_percent": {"Al": 3.64, "B": 4.36, "N": 10.18, "O": 53.45, "Si": 28.36}, "method": "The learned potential PET-MAD-S 1.6 cooled 6 melts of about 99 atoms (starting temperature 4000 to 4500 K) at 110 to 120 K/ps, with its pressure corrected to DFT's, to 45% of their starting temperature, and then to 300 K in a few ps. r²SCAN+rVV10 then relaxed each glass's atoms and volume at 0 K. Springs kept the hot anions from pairing. So fast a quench leaves more disorder than a real glass has, and the composition may really crystallise or unmix. VASP then calculated the cells in r²SCAN+rVV10 at one k-point, without spin. A cell counts as relaxed if no force is over 0.15 eV/Å. A learned potential proposes how the ions follow a strain or a field, and directions in which it slides are pinned. That can leave one cell's modulus a fifth too high. The moduli are Voigt's averages, an upper bound. Neighbours are counted within 1.32 times the cation's usual distance to its three nearest anions, and their means are over the cations. The mean bond length averages each kind of bond's median. The formation energy is from the elements' crystals and molecules, whose runs had their own cutoff and k-meshes, with no correction. The electrons' responses are plain r²SCAN's. The spectrum is of independent electrons on a finer mesh, with the empty bands raised by HSE06's shift. Tauc's line is fitted where α is 30,000 to 200,000 per cm, and no gap is given where it ends well below the cells' lowest transitions. The index is at 633 nm, from ε∞ in a finite field, with that spectrum's dispersion.", "check_against_measurements": {"summary": "Against measurements on dense films and bulk glasses of oxides and oxynitrides, this method's mean error, and its root-mean-square error in a change, were: density 1% low and 5% (45 cases); Young's modulus 18% low and 21% (29 cases); index 1% high and 3% (34 cases); dielectric constant κ 3% low and 37% (76 cases); Tauc gap 13% low and 23% (31 cases, and 1 with no value). Over amorphous materials of all sorts, they were 1% high and 2% for 50 bond lengths, and 1% high and 13% for 53 coordination numbers. No formation energy or thermal conductivity was compared.", "properties": {"density": {"bar": "met", "least_change_taken_as_resolved": "12%"}, "Young's modulus": {"bar": "missed, with an error in a change of 21% (23% among films), against a bar of 11% and 64% for predicting no change", "least_change_taken_as_resolved": "26%"}, "refractive index": {"bar": "missed, with an error in a change of 4.1% among films, against a bar of 3.5% and 19% for predicting no change", "least_change_taken_as_resolved": "7%"}, "dielectric constant κ": {"bar": "missed, with an error in a change of 37% (45% among films), against a bar of 15% and 90% for predicting no change", "least_change_taken_as_resolved": "57%"}, "Tauc gap": {"bar": "missed, with an error in a change of 23%, against a bar of 9% and 39% for predicting no change", "least_change_taken_as_resolved": "26%"}, "mean bond length": {"bar": "missed, with an error in a change of 2.7% among films, against a bar of 2% and 22% for predicting no change", "least_change_taken_as_resolved": "4%"}, "mean coordination number": {"bar": "missed, with an error in a change of 13% (15% among films), against a bar of 10% and 69% for predicting no change", "least_change_taken_as_resolved": "17%"}}}, "caution": "Some of these results are doubtful; see the notes after them.", "density_g_per_cm3": {"mean": 2.381, "standard_error": 0.061, "cells": 6}, "youngs_modulus_gpa": {"mean": 86.794, "standard_error": 7.55, "cells": 6}, "refractive_index": {"mean": 1.546, "standard_error": 0.013, "cells": 4}, "static_dielectric_constant": {"mean": 4.444, "standard_error": 0.148, "cells": 4}, "tauc_gap_ev": {"mean": 6.213, "standard_error": 0.234, "cells": 4}, "mean_coordination": {"mean": 3.852, "standard_error": 0.014, "cells": 6}, "mean_bond_length_angstrom": {"mean": 1.633, "standard_error": 0.004, "cells": 6}, "formation_energy_ev_per_atom": {"mean": -2.562, "standard_error": 0.009, "cells": 6}, "reuss_lower_bound_on_youngs_modulus_gpa": 78.662, "neighbours": {"Al": {"N": {"number": 0.591, "median_distance_angstrom": 1.882}, "O": {"number": 3.364, "median_distance_angstrom": 1.741}}, "B": {"N": {"number": 0.654, "median_distance_angstrom": 1.436}, "O": {"number": 2.192, "median_distance_angstrom": 1.364}}, "N": {"Al": {"number": 0.217, "median_distance_angstrom": 1.882}, "B": {"number": 0.283, "median_distance_angstrom": 1.436}, "Si": {"number": 2.433, "median_distance_angstrom": 1.727}}, "O": {"Al": {"number": 0.233, "median_distance_angstrom": 1.741}, "B": {"number": 0.179, "median_distance_angstrom": 1.364}, "Si": {"number": 1.651, "median_distance_angstrom": 1.621}}, "Si": {"N": {"number": 0.869, "median_distance_angstrom": 1.727}, "O": {"number": 3.125, "median_distance_angstrom": 1.621}}}, "spectrum": {"note": "Near and below the gap it includes the defect states that so fast a quench leaves.", "photon_energy_ev": [5.2, 5.7, 6.2, 6.7, 7.2, 7.7, 8.2, 8.7, 9.2], "epsilon_2": [0.005, 0.019, 0.044, 0.089, 0.18, 0.371, 0.545, 0.874, 1.124]}, "notes_on_the_results": {"known_limit": "Over the 6 cells of amorphous Si₇₈B₁₂Al₁₀ oxynitride with 16% N, 4 of the 26 B atoms have only two neighbours. The learned potential's fast quench often leaves such atoms, so boron's coordination here, and the properties that depend on it, needn't be a real glass's.", "remarks": ["HSE06's highest filled and lowest empty levels at Γ, which may be a defect's, lie 5.43, 3.85, 5.15, 4.39 eV apart in the cells. It puts the six levels on each side of the gap 1.00 eV further apart, on average, than r²SCAN does.", "Tauc's line is fitted to the cells' mean r²SCAN spectrum of independent electrons, raised by that much, where α is 30,000 to 200,000 cm⁻¹. α first reaches 10,000 cm⁻¹ at 6.40 eV and 100,000 cm⁻¹ at 8.00 eV.", "The cells' own indices are 1.514, 1.544, 1.550, 1.575, and those cells' mean density is 2.307 g/cm³."]}, "run_times": ["melt and quench on the learned potential PET-MAD-S 1.6 (with VASP's single points, to correct its pressure), 6 runs (99 atoms): 3,047 to 6,303 s each on 4 vCPUs (AMD EPYC, Intel Xeon).", "r²SCAN+rVV10 relaxation in VASP, 6 runs (99 atoms): 192 to 398 s each on 16 vCPUs (AMD EPYC, Intel Xeon).", "r²SCAN response to a field in VASP, 4 runs (99 atoms): 601 to 1,418 s each on 16 vCPUs (AMD EPYC, Intel Xeon).", "r²SCAN response to a field in VASP (again, by damped steps, as the Born charges had missed their sum rule), 3 runs (99 atoms): 1,471 to 1,995 s each on 16 vCPUs (AMD EPYC, Intel Xeon).", "r²SCAN+rVV10 force constants in VASP, 4 runs (99 atoms): 448 to 812 s each on 16 vCPUs (AMD EPYC, Intel Xeon).", "r²SCAN+rVV10 elastic constants in VASP, 6 runs (99 atoms): 485 to 798 s each on 16 vCPUs (AMD EPYC, Intel Xeon).", "HSE06 levels in VASP, 4 runs (99 atoms): 105 to 189 s each on 16 vCPUs (AMD EPYC, Intel Xeon).", "r²SCAN optical spectrum in VASP, 4 runs (99 atoms): 301 to 621 s each on 16 vCPUs (AMD EPYC)."]}